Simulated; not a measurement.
{"formula": "Pb4Zr2Ta2O13", "space_group": "P1", "property": "spin–orbit splittings at the band edges", "method": {"name": "r²SCAN with spin–orbit coupling", "program": "dft", "known_error": "In our tests on 11 semiconductors with no atom heavier than tellurium, r²SCAN's split-off energies were typically 5% under the measured ones (in Carrier and Wei, arXiv:cond-mat/0403409), while its gaps are usually too narrow, and its spin splittings have had only one test against measurement (Sakano et al., arXiv:1205.3005)."}, "notes": ["The bands, and so the gap, were made self-consistent with spin–orbit coupling, with no atom moved.", "Coordinates of k are in the reciprocal axes of the conventional cell.", "The remaining notes are on the crystal's structure and ground state.", "The gap in r²SCAN is typically 20 to 30% too narrow, by our tests.", "With spin–orbit coupling a gap in r²SCAN is usually too narrow, so it needn't be nearer the real one than the gap without."], "caution": "The crystal's structure or ground state is in some doubt; see the notes after the results.", "values": {"r²SCAN_gap_without_the_coupling_eV": 2.26, "r²SCAN_gap_with_the_coupling_eV": 2.14, "valence_top_at": "near k = (0.01, −0.49, 0)", "conduction_bottom_at": "near k = (0, 0.01, 0.01)", "valence_spin_splitting_meV": 4, "valence_spin_splitting_coefficient_α_eV_Å": 0.12, "conduction_spin_splitting_meV": 2, "conduction_spin_splitting_coefficient_α_eV_Å": 0.14}, "structure": {"cell": {"a": 7.605, "b": 7.61, "c": 7.609, "alpha": 90.02, "beta": 119.96, "gamma": 119.99}, "sites": [["Pb", "1a", 0, 0, 0], ["Pb", "1a", -0.0403, 0.48, 0.0283], ["Pb", "1a", 0.4498, 0.5188, -0.0183], ["Pb", "1a", 0.502, 0.5006, 0.5016], ["Zr", "1a", -0.0349, 0.4975, 0.5009], ["Zr", "1a", 0.4647, 0.9978, 0.0011], ["Ta", "1a", -0.0302, 1.0023, 0.4966], ["Ta", "1a", 0.4717, 0.9953, 0.5045], ["O", "1a", 0.0964, 0.3035, 0.5743], ["O", "1a", 0.1915, 0.0538, 0.8155], ["O", "1a", 0.2107, 0.0564, 0.4413], ["O", "1a", 0.2268, 0.3699, 0.1323], ["O", "1a", 0.218, 0.6873, 0.424], ["O", "1a", 0.2295, 0.6672, 0.8309], ["O", "1a", 0.3264, 0.9451, 0.1889], ["O", "1a", 0.6009, 0.0706, 0.8088], ["O", "1a", 0.6888, 0.3074, 0.5497], ["O", "1a", 0.7112, 0.9386, 0.5596], ["O", "1a", 0.7164, 0.9237, 0.195], ["O", "1a", 0.7357, 0.32, 0.1783], ["O", "1a", 0.8217, 0.6832, 0.4454]], "relaxed_in": "r²SCAN", "starting_structure": "a guess, made by putting other elements into another crystal's structure, and relaxing or resizing it with learned potentials"}, "ground_state": {"method": "r²SCAN", "program": "dft", "energy_above_hull_meV_per_atom": 0, "magnetic_order": "none"}, "notes_on_the_results": {"notes": ["Without the coupling, neither edge is a threefold level that lies clear of the other bands, so no split-off energy is given.", "Spins at the valence edge: the band's two branches lie 4.1 meV apart. The edge lies 0.020 Å⁻¹ from the zone-boundary point k = (0, 0.5, 0), where time reversal makes them meet, and 1.1 meV higher than the band there. Near that point they part by 2αk, with a linear coefficient α of 0.12 eV Å roughly along [1 1 1] and next to nothing across it. The spins keep mostly to one axis, roughly along [2 −1 1]. Their component along it makes up 91% of their squared length, with each direction of k weighted by its splitting squared.", "Spins at the conduction edge: the band's two branches lie 2.4 meV apart. The edge lies 0.009 Å⁻¹ from Γ, where time reversal makes them meet, and under 1 meV lower than the band there. Near Γ they part by 2αk, with a linear coefficient α of 0.14 eV Å roughly along [1 1 1] and next to nothing across it. The spins keep mostly to one axis, roughly along [1 −3 3]. Their component along it makes up 91% of their squared length, with each direction of k weighted by its splitting squared.", "The remaining notes are on the crystal's structure and ground state.", "The crystal's relaxation moved far from the starting structure.", "The crystal's structure is within 0.1 Å of space group Cm."]}, "run_times": {"this_property": ["r²SCAN+SOC single point with band energies (21 atoms, 3×3×3 k-mesh, with a search for the band edges): 18 min on 16 vCPUs (AMD EPYC)."]}}